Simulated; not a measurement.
{"fragment": "CCCHCHCHCHCHCO", "formula": "C8H5O", "face": "Cu(111)", "about": "Part of a network of reactions for the thermal atomic layer deposition of Cu on itself. The slab was cut from the crystal at rev-vdW-DF2's lattice (a = 3.608 Å), and is 6.2 Å thick, with its lowest 50% of atoms held. In rev-vdW-DF2's tests of this slab with Cl, CO and an adatom, a finer k-mesh than the energies' moved an energy of adsorption by up to 0.02 eV (1.4%), a wider cell (where the site was the same) by 0.03 eV (2.2%), and more held layers by 0.04 eV (3.0%), where the percentages are of those energies' mean size.", "method": "Plane-wave PAW DFT. rev-vdW-DF2 made the structures and vibrations, from starts that learned potentials proposed, and r²SCAN+rVV10, optB88-vdW and RPBE are single points on those structures. optB88-vdW is close kin to rev-vdW-DF2, so their agreement shows little, and RPBE has no dispersion, so it binds large fragments too weakly. A star marks what is adsorbed. Each fragment is alone in its cell on a clean face, where a film that grows is crowded and rough. Energies are electronic, with no zero-point energy unless they say so. The slab is Cu64, with its lowest 32 atoms held, in a cell of 0.90 nm² by 22.5 Å, with a dipole correction. Its k-mesh is 2×2 shifted for structures and 4×4 shifted for energies, which are extrapolated from a Gaussian smearing of 0.2 eV. Each energy had a search for lower electronic states. rev-vdW-DF2's also tested for a magnet, and the other methods have spin only where it found one. Free molecules and solids were relaxed in rev-vdW-DF2 too, in cells and meshes of their own, and each method has one cutoff for them and the slab. Atoms count as bonded within 1.22 times the sum of their covalent radii plus 0.1 Å, and hollows of different stacking aren't told apart. Wavenumbers are with the slab held still, so by the reduced mass the stretch of a bond to one of its atoms is too low, by up to about half where that atom is much the lighter.", "search": "The learned potential PET-MAD relaxed 112 starts, which were made by docking it at random sites. It then tried 96 changes to the lowest. Another learned potential relaxed 144 more starts. DFT relaxed 5 of the proposed structures.", "known_errors": ["Against 9 binding energies of H, O and small molecules on Ru, Rh and Ir, derived from measurements, the mean absolute error was 0.33 eV (29% of the mean size) in rev-vdW-DF2, 0.49 (43%) in r²SCAN+rVV10, 0.33 (29%) in optB88-vdW and 0.29 (25%) in RPBE. In rev-vdW-DF2, all of them were too strong. RPBE's error is mostly that of NH₃ and two alkanes, which it binds too weakly or not at all. In rev-vdW-DF2, 7 differences between them of over 0.2 eV (0.61 on average) were 25% off, and 100% had the right sign. So rev-vdW-DF2 missed our pass mark (0.2 eV and 25%, with differences under 50% off and 85% right in sign). Trends between faces are barely tested. No measured case had a halogen, a precursor or a large ligand, or was on Mo or a compound.", "A random 75 early fragments were searched again, about three times as hard and from another seed. In rev-vdW-DF2 that found a state over 0.1 eV lower (3% of a mean formation energy) in 6 of them, by at most 0.8 eV. The larger ones among them had had about 50 to 65 starts on PET-MAD, where later ones have 112."], "first_starts_that_became_something_else_on_PET-MAD": {"cyclo[C(O)CH(CC)CHCHCHCH]*": 3, "cyclo[C(C)CH(CO)CHCHCHCH]*": 2, "cyclo[C(O)CCCHCHCHCHCH]*": 1, "cyclo[C(O)CH(CHCC)CHCHCH]*": 1, "others": 4}, "formation_energy_eV": {"reaction": "8 CH4(g) + H2O(g) → CCCHCHCHCHCHCO* + 14.5 H2(g)", "rev-vdW-DF2": 11.89, "r²SCAN+rVV10": 12.55, "optB88-vdW": 11.78, "RPBE": 14.91, "range": "3.13 eV, 24% of their mean size (0.77 eV without RPBE)", "signs": "agree"}, "in_rev-vdW-DF2": {"bonded": "C to 3 Cu (×2); C to 1 Cu (×3); O to 1 Cu", "bonds_to_the_slab_Å": {"C1–Cu(s)": [1.9, 2.13, 2.13], "C2–Cu(s)": [2.24], "C7–Cu(s)": [2.22], "C11–Cu(s)": [2.25], "C13–Cu(s)": [2.04, 2.28, 2.38], "O14–Cu(s)": [2.06]}, "own_bonds_Å": {"C1–C2": 1.27, "C2–C3": 1.41, "C3–C5": 1.39, "C5–C7": 1.44, "C7–C9": 1.41, "C9–C11": 1.43, "C11–C13": 1.43, "C13–O14": 1.27}, "bader_charge_e": -1.25, "bader_charges_e": {"C1": -0.28, "C2": -0.41, "C3": -0.0, "C5": -0.04, "C7": -0.1, "C9": -0.06, "C11": -0.11, "C13": 0.52, "O14": -1.07}, "work_function_eV": {"clean": 5.02, "with_it": 4.44}, "d_band_centre_of_the_bonded_atoms_when_clean_eV": -2.44, "largest_move_of_a_slab_atom_Å": 0.12, "wavenumbers_cm-1": "76 86 113 154 159 191 239 245 250 268 289 341 358 398 436 487 521 645 723 733 744 786 872 896 928 961 1045 1113 1162 1213 1303 1328 1380 1395 1441 1481 1867 3010 3024 3039 3062 3072", "poses_and_their_eV_above_it_on_the_structures_mesh": [["C to 3 Cu (×2); C to 1 Cu (×3); O to 1 Cu", 0.0], ["C to 3 Cu; C to 2 Cu (×2); C to 1 Cu (×4); O to 1 Cu", 0.06], ["C to 3 Cu; C to 1 Cu (×4); C to 2 Cu; O to 1 Cu", 0.08], ["C to 3 Cu (×2); C to 1 Cu (×3); O to 1 Cu", 0.22], ["C to 3 Cu; C to 2 Cu; C to 1 Cu (×4); O to 1 Cu", 0.25]], "structure_Å": "C1 0.00 0.00 1.38; C2 -0.92 -0.71 1.89; C3 -2.02 -1.42 2.41; H4 -1.85 -2.44 2.78; C5 -3.30 -0.87 2.48; H6 -4.12 -1.52 2.79; C7 -3.58 0.52 2.28; H8 -2.74 1.21 2.40; C9 -4.87 1.09 2.30; H10 -4.92 2.16 2.52; C11 -6.12 0.39 2.27; H12 -6.94 0.80 2.87; C13 -6.34 -0.89 1.69; O14 -7.35 -1.61 2.00; Cu(s) -0.16 -1.62 0.00; Cu(s) -1.42 0.74 -0.03; Cu(s) 1.16 0.75 0.07; Cu(s) -3.94 0.73 0.10; Cu(s) -6.53 0.73 0.08; Cu(s) -5.29 -1.55 0.08; Cu(s) -7.84 -1.62 0.00"}, "run_times": ["a search for a fragment's poses with the learned potential PET-MAD (78 atoms): 532 s on 16 vCPUs (AMD EPYC).", "relaxations with a learned potential, and not DFT (78 atoms): 19 s on one shared H100.", "rev-vdW-DF2 relaxation of a slab, 6 runs (64 to 78 atoms): 33 to 550 s each on 16 vCPUs (AMD EPYC, Intel Xeon).", "rev-vdW-DF2 single point on a slab, with a search for lower electronic states, 4 runs (64 to 78 atoms): 61 to 589 s each on 16 vCPUs (AMD EPYC, Intel Xeon).", "r²SCAN+rVV10 single point on a slab, with a search for lower electronic states, 2 runs (64 to 78 atoms): 156 to 262 s each on 16 vCPUs (AMD EPYC).", "optB88-vdW single point on a slab, with a search for lower electronic states, 2 runs (64 to 78 atoms): 51 to 111 s each on 16 vCPUs (AMD EPYC, Intel Xeon).", "RPBE single point on a slab, with a search for lower electronic states, 2 runs (64 to 78 atoms): 42 to 127 s each on 16 vCPUs (AMD EPYC, Intel Xeon).", "rev-vdW-DF2 force constants of an adsorbate by finite differences in the DFT code, 3 runs (78 atoms): 647 to 693 s each on 16 vCPUs (Intel Xeon)."]}